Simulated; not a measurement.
{"formula": "ZrS3", "space_group": "Cmcm", "property": "point defect", "of": {"defect": "F on S's site", "site": ["S", "4c", 0, 0.7233, 0.25]}, "method": {"name": "HSE06 supercell at one k-point, with the atoms held where r²SCAN+rVV10 left them after a search in PBEsol, and corrected for its size", "program": "VASP 6.6.1, with our DFT code for the band gap and the permittivities, and pydefect 0.10.1 for the correction"}, "notes": ["Charges from +1 to −1 were calculated, in a supercell of 48 atoms whose images lie 10.1 Å apart. There, at one mean-value k-point, away from Γ, VASP relaxed twelve defect structures with PBEsol, and then, with r²SCAN+rVV10, the best at each charge that the defect held. A relaxation stops, often at its first step in the second functional, once it is predicted to gain under 4 meV more in the first or 8 meV in the second, and that gain is counted. One that runs out of steps may have up to 50 meV left. The size correction (after Kumagai and Oba) uses a static permittivity of 5.6 to 15.1 by axis. Of two sites it is on the one that is lowest at a charge of +1, by 0.83 eV in PBEsol. Its other charges were started only there, and on another site its levels may differ.", "Only the nearest neighbours are listed, so longer bonds may be left out.", "The remaining notes are on the crystal's structure and ground state.", "The gap in r²SCAN+rVV10 is typically 20 to 30% too narrow, by our tests."], "caution": "The crystal's structure or ground state is in some doubt; see the notes after the results.", "structure": {"cell": {"a": 5.144, "b": 18.237, "c": 3.637}, "sites": [["Zr", "4c", 0, 0.1742, 0.25], ["S", "4c", 0, 0.7233, 0.25], ["S", "8g", 0.2015, 0.9118, 0.25]], "relaxed_in": "r²SCAN+rVV10", "starting_structure": "a calculated one from the Alexandria database"}, "values": {"host_band_gap_eV": 1.82, "stable_charges": [1, -1], "further_charges_may_be_stable": true, "transition_levels": [{"charges": "+1/-1", "above_valence_band_eV": 1.64, "below_conduction_band_eV": 0.19}]}, "ground_state": {"method": "r²SCAN+rVV10", "program": "our DFT code", "energy_above_hull_meV_per_atom": 7, "magnetic_order": "none"}, "notes_on_the_results": {"notes": ["VASP then ran HSE06 on three of the defect's structures and on the perfect cell, with the atoms held. Those are the states that were stable in r²SCAN or might become so, and the hybrid hasn't tested any other charge. The valence-band top is the perfect cell's highest level, moved by r²SCAN's step from its k-point to the true top, and the gap of 1.8 eV is HSE06's by our DFT code.", "As the Fermi level rises through the gap, the defect's charge goes from +1 to −1. (+1/−1) lies 1.64 eV above the valence-band top and 0.19 eV below the conduction-band bottom. It takes more than one electron at once, but there the charge 0 lies 0.06 eV higher by a hydrogen-like estimate, so near that a negative U isn't shown.", "Counting from the valence-band top, the study from r²SCAN+rVV10's energies, in the same gap, has (+1/−1) at 1.47 eV.", "At a charge of +1, it has 2 Zr at 2.25 Å, where S had 4 Zr at 2.61 to 2.72 Å (of which 2 Zr are now 3.00 to 3.11 Å away), and lies 0.5 Å off the site. At a charge of −1, it has 2 Zr at 2.22 Å, where S had 4 Zr at 2.61 to 2.72 Å (of which 2 Zr are now 3.00 to 3.21 Å away), and lies 0.5 Å off the site.", "At a charge of −1 the extra electrons spread widely from each of the search's usual starting structures that settled in PBEsol, whose conduction band lies too low. So four distorted starting structures were relaxed again at a k-point where that band lies 0.46 eV higher. The lowest structure that kept those electrons localised was relaxed in r²SCAN+rVV10 at the usual k-point, and kept them there too.", "The remaining notes are on the crystal's structure and ground state.", "The crystal lies 7 meV per atom above another structure of this formula, one from the Materials Project in space group P2_1/m."], "on_the_method": {"known_error": "Twenty donors' levels were 0.13 eV from measured ones on average, but the eight deeper than 0.1 eV were 0.3 off and the worst 1.2."}}, "run_times": {"this_property": ["Our DFT code, r²SCAN single point, 2 runs (8 atoms): 4 s (60 k-points) and 17 s (200 k-points) on 4 vCPUs.", "Our DFT code, r²SCAN single point with band energies, 2 runs (8 atoms, 60 k-points): 6 s (bands at 4 k-points) and 22 s (bands at 83 k-points) on 4 vCPUs.", "Our DFT code, HSE06 single point with band energies (8 atoms, 96 k-points, bands at 1 k-point): 38 s on 16 vCPUs (AMD EPYC).", "Our DFT code, r²SCAN single point with band energies (8 atoms, 140 k-points, bands at 4 k-points): 6 s on 4 vCPUs (AMD EPYC).", "Our DFT code, r²SCAN DFPT Γ-point phonons, permittivity and Born charges with their ground state (8 atoms, 120 k-points, further k-points of its own for the field's response): 26 s on 16 vCPUs (AMD EPYC).", "pydefect, finite-size charge corrections, 14 runs: 2 s each on 4 vCPUs, summing to 28 s.", "Its runs, timed or not, include those on the perfect crystal, and the semilocal search for the defect's structures."]}}